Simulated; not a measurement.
{"formula": "Zr2AsSe6", "space_group": "C2/m", "property": "electric field gradients and quadrupole couplings", "method": {"name": "r²SCAN+rVV10", "program": "dft", "known_error": "In our tests on 74 crystals, 83 quadrupole couplings of various elements lay typically 10% from the measured ones, and within 25% four times in five, though small ones can be far off."}, "notes": ["The gradients are for atoms at rest. Vzz is the tensor's principal value of largest size. A coupling is the size of eQVzz/h, for the isotope's tabulated quadrupole moment Q (Stone, IAEA, INDC(NDS)-0833, 2021). A site's number counts its element's sites in the structure's order."], "caution": "Some of these results are doubtful; see the notes after them.", "structure": {"cell": {"a": 16.984, "b": 3.701, "c": 7.485, "beta": 103.37}, "sites": [["Zr", "4i", 0.3335, 0, 0.6618], ["As", "2a", 0, 0, 0], ["Se", "4i", 0.1606, 0, 0.0793], ["Se", "4i", 0.1705, 0, 0.6007], ["Se", "4i", 0.4969, 0, 0.7455]], "relaxed_in": "r²SCAN+rVV10", "starting_structure": "a guess, made by putting other elements into a known structure and scaling its cell"}, "values": {"sites": {"Zr": {"Vzz_1e21_V_per_m2": -2.01, "asymmetry": 0.28, "isotope": "91Zr", "quadrupole_coupling_size_MHz": 8.53, "highest_NQR_line_MHz": 2.52}, "As": {"Vzz_1e21_V_per_m2": 4.33, "asymmetry": 0.13, "Vzz_axis": "at 66° to its shortest bond (to Se)", "isotope": "75As", "quadrupole_coupling_size_MHz": 32.6, "highest_NQR_line_MHz": 16.3}, "Se1": {"Vzz_1e21_V_per_m2": 18.6, "asymmetry": 0.0}, "Se2": {"Vzz_1e21_V_per_m2": 1.09, "asymmetry": 0.03}, "Se3": {"Vzz_1e21_V_per_m2": -27.3, "asymmetry": 0.14}}}, "ground_state": {"method": "r²SCAN+rVV10", "program": "dft", "energy_above_hull_meV_per_atom": 108, "magnetic_order": "none"}, "notes_on_the_results": {"notes": ["By Löwdin's projections, As's p orbital along the axis of Vzz holds 0.88 electrons, and the two across it 0.92 each on average. These counts move charge from anions to cations, so they compare only between sites with like neighbours, and to about 0.03 electron. In our tests an imbalance of under 0.2 electron followed the gradient poorly.", "At Zr, Se1, Se2 and Se3, a coarser mesh of k-points may change the gradient by up to a quarter, or by 0.04 × 10²¹ V/m² where it is small."]}, "run_times": {"this_property": ["r²SCAN+rVV10 single point with electric field gradients, 2 runs (9 atoms): 20 s (972 k-points) and 38 s (1,728 k-points) on 16 vCPUs (AMD EPYC).", "r²SCAN+rVV10 single point (9 atoms, 450 k-points): 19 s on 16 vCPUs (AMD EPYC).", "Together these used 21 vCPU-minutes."]}}